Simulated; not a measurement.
{"formula": "RbTlPSe4", "space_group": "P2_1/m", "property": "plasma frequency and Fermi velocity", "method": {"name": "r²SCAN+rVV10", "program": "The DFT code and BoltzTraP2 26.3.1", "known_error": "In our tests on 28 metals, its plasma frequencies missed the measured ones by 13% in the median and were mostly too high, most of all in the magnets Fe and FeSn, at 1.7 and 2.6 times the measured."}, "notes": ["BoltzTraP2 interpolated the bands from 2728 irreducible k-points. The sums over the Fermi surface are at 300 K, without spin–orbit coupling. The plasma frequency is Drude's, unscreened. All electrons are taken to have one mean free path λ, which isn't calculated. Correlations that make electrons heavier are left out."], "caution": "Some of these results are doubtful; see the notes after them.", "values": {"plasma_frequency_eV": 2.67, "rms_fermi_velocity_1e5_m_per_s": 3.59, "resistivity_times_mean_free_path_1e-16_ohm_m2": 37.5, "lowest_plasma_frequency_eV": 0.4, "highest_plasma_frequency_eV": 4.55, "resistivity_times_mean_free_path_along_best_axis_1e-16_ohm_m2": 14.4, "resistivity_times_mean_free_path_along_worst_axis_1e-16_ohm_m2": 390}, "structure": {"cell": {"a": 7.016, "b": 6.38, "c": 9.872, "beta": 109.13}, "sites": [["Rb", "2e", 0.3087, 0.25, 0.4677], ["Tl", "2e", 0.1844, 0.25, 0.9078], ["P", "2e", 0.6959, 0.25, 0.2712], ["Se", "2e", 0.8298, 0.25, 0.503], ["Se", "2e", 0.9167, 0.25, 0.1583], ["Se", "4f", 0.4673, 0.5067, 0.1953]], "relaxed_in": "r²SCAN+rVV10", "starting_structure": "a calculated one from the Alexandria database"}, "ground_state": {"method": "r²SCAN+rVV10", "program": "dft", "energy_above_hull_meV_per_atom": 97, "magnetic_order": "none"}, "notes_on_the_results": {"notes": ["The plasma frequency is 4.55 eV along b, 0.70 at 9° from [101] and 0.40 at 11° from [10−1], with a root mean square of 2.67. On their own k-mesh, these sums have 0.63 states per eV and atom at the Fermi level.", "The resistivity times λ is 14.4 × 10⁻¹⁶ Ω m² along b, 122 at 4° from [101] and 390 at 16° from [10−1], with a harmonic mean of 37.5.", "Its free electrons move almost only along one direction. Such a metal often opens a gap by a Peierls distortion, which needs a larger cell or less symmetry than the relaxation allows.", "The remaining notes are on the crystal's structure and ground state.", "The crystal's relaxation moved far from the starting structure."]}, "run_times": {"this_property": ["r²SCAN+rVV10 single point with band energies, 10 runs (14 atoms, 120 k-points): from 12 s (bands at 144 k-points) to 2.4 min (bands at 1,364 k-points) on 16 vCPUs, summing to 8.6 min.", "BoltzTraP2, band interpolation and Boltzmann transport, 5 runs (14 atoms, 6 bands): from 3 s (144 irreducible k-points) to 51 s (2,728 irreducible k-points) on 4 vCPUs (AMD EPYC), summing to 67 s.", "Together these used 2.4 vCPU-hours."]}}